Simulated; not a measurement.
{"material": "amorphous SiO₂/largely crystalline HfO₂ with an oxide layer of 50% Ta and 50% W, at 3.6×10¹⁴ cations/cm²", "family": "thinner and thicker dipole layers between amorphous silica and largely crystalline hafnia", "design": {"dopant": "W", "codopant": "Ta", "share": 50, "cations": 4}, "added_cations_1e14_per_cm2": {"Ta": 1.81, "W": 1.81}, "method": "Learned potentials made this structure. NEP89 quenched the two films, and PET-MAD relaxed them, and then, with every mass set to 25 u, melted the middle of the stack at 5000 K, held it at 3200 K for 4.5 ps, cooled it to 1400 K in 9 ps and then to 100 K, and relaxed it. r²SCAN at 500 eV (PAW, Γ point, dipole correction) then relaxed it for up to 12 steps, towards 0.12 eV/Å. Atoms tagged 0 stayed where the potentials put them, and those tagged 2 moved as one body. The undoped stacks' and crystalline oxides' values were calculated beforehand in the DFT code, with the same PAW files. A threshold shift is the vacuum step of a blank, which is the same stack with a layer of HfO₂, less this stack's. The blank's layer has as many cations as this one. What HSE06 adds to the blank is taken from a blank with eight. No cell was tested for whether bonds still join the silica to the hafnia.", "check_against_measurements": "At this dose the method failed its check. With La, Al and Y, mean shifts from the blank were 0.165 V off, where predicting no shift gives 0.166, though the three came out in the measured order. From the stack with no layer, which wasn't the check's zero, they were 0.05 V off. The measured values were interpolated or scaled from other doses, and the other elements and quantities are unchecked at this one. Measured with Ta alone, in other stacks: about +0.1 V from a cap of unknown dose (Sato et al., VLSI Symposium 2008). No measured shift was compared for W.", "limits": "There is no silicon channel, gate metal or fixed charge, and the layer was put at the interface by hand. The potentials have no explicit long-range electrostatics. PET-MAD's energies favour large dipoles more than r²SCAN's do, so it probably exaggerates differences between layers. The slab's free faces can set its gap. The melt's height is fixed by an assumed volume for each oxide, which the added thickness mostly repeats.", "note": "This is one small glass. Its step scatters from glass to glass by 0.6 to 1.2 V, depending on the layer, so only the mean of many is a prediction. A state's shares are as the DFT code divides it among the atoms, and another division would give other shares.", "zero_of_the_shifts": "The blank only adds HfO₂ to HfO₂, which should shift nothing, yet its vacuum step lies 0.21 ± 0.05 V from that of the stack with no layer, for an unknown cause. So the zero of these shifts is unsure by about that much, and those from the blank were mostly more negative than the measured ones. This layer's mean shift is negative from the blank and positive from the stack with no layer, so the calculation doesn't show which way it moves a threshold.", "threshold_shift_of_all_cells_V": {"mean": -0.165, "standard_error": 0.078, "cells": 126, "mean_from_the_stack_with_no_layer": 0.047}, "r2SCAN": {"vacuum_step_hafnia_less_silica_eV": -1.553, "slab_gap_eV": 3.441, "highest_filled_state_shares": {"Si": 0.02, "O": 0.95, "Hf": 0.03, "Ta": 0.0, "W": 0.0}, "lowest_empty_state_shares": {"Si": 0.01, "O": 0.37, "Hf": 0.04, "Ta": 0.06, "W": 0.52}, "threshold_shift_V": 0.219, "largest_force_left_eV_per_angstrom": 0.043, "dopants": {"Ta": {"effective_coordination_number": 4.88, "oxygen_bond_angstrom": 1.935, "share_of_its_oxygens_on_Si": 0.3, "share_of_its_oxygens_on_Hf": 0.6}, "W": {"effective_coordination_number": 4.09, "oxygen_bond_angstrom": 1.817, "share_of_its_oxygens_on_Si": 0.11, "share_of_its_oxygens_on_Hf": 0.56}}, "Si_O_Si_bridges": 44, "oxygens_on_one_Si": 8, "O_O_bonds": 0}, "structure_from_the_learned_potentials": {"cell_angstrom": [10.5, 10.5, 29.0], "elements": "Si O O Si Si O O O O Si O O O Si O Si O Si O O O O Si O Si Si Si Si O O Si O O O Si Si Si Si O O O O Si O O O Si O O O O O O O O Si O O O O O O O O O Si O Si O Si O Si O O O Hf O O Hf O Hf Hf Hf O O Hf Hf O Hf O O O Hf O Hf O O O O O Hf Hf O O Hf O Hf O O O O O O Hf Hf O O Hf O O O O O Hf O Hf O O O Hf O Hf O O O Hf Hf O O Hf O O O O Ta O O Ta O W O O O O W O O O O", "tags": "011110101110101011011100011100110011010010000101001111111101111000100001212211212121211222211211112122212211112111122122121122222212211212112121111111111111111", "positions_angstrom": [[6.169, 8.598, 8.794], [0.353, 0.238, 12.003], [9.968, 3.054, 10.152], [9.601, 10.076, 11.255], [8.567, 4.213, 14.002], [3.147, 6.063, 7.035], [3.057, 5.339, 11.17], [7.966, 6.501, 6.292], [5.417, 8.226, 10.198], [7.227, 9.027, 13.102], [7.076, 3.684, 17.415], [3.481, 0.656, 8.455], [7.601, 5.31, 13.261], [1.668, 5.991, 7.725], [5.86, 9.718, 12.47], [1.436, 3.488, 6.426], [2.597, 9.646, 12.676], [1.768, 0.512, 12.714], [7.749, 8.847, 8.985], [9.259, 8.453, 17.261], [4.926, 1.152, 10.476], [1.564, 7.347, 11.863], [9.06, 3.06, 6.772], [9.16, 4.525, 7.416], [2.323, 1.757, 8.642], [9.659, 4.196, 11.233], [7.338, 5.825, 11.724], [1.698, 6.14, 10.771], [2.502, 4.258, 5.413], [5.231, 5.897, 5.635], [8.788, 7.826, 9.722], [8.148, 4.638, 10.896], [0.892, 1.212, 9.164], [1.892, 6.64, 9.205], [5.371, 8.279, 11.802], [6.135, 8.884, 15.817], [6.396, 6.218, 6.779], [2.577, 8.066, 12.893], [6.425, 4.864, 7.716], [9.197, 1.808, 7.805], [5.618, 6.413, 19.694], [5.918, 7.503, 7.634], [6.14, 3.351, 7.139], [2.119, 2.193, 7.09], [5.834, 2.175, 8.209], [2.972, 2.804, 9.708], [3.899, 4.96, 6.062], [4.053, 7.618, 12.396], [10.445, 3.09, 5.831], [4.702, 3.563, 6.39], [10.229, 2.573, 15.3], [2.67, 1.603, 11.962], [0.347, 5.283, 10.953], [9.672, 3.805, 12.831], [6.635, 7.538, 12.616], [3.799, 2.206, 10.996], [4.627, 3.346, 11.729], [9.017, 0.663, 10.203], [7.493, 2.953, 6.256], [5.75, 5.643, 11.306], [8.542, 9.638, 12.429], [9.956, 8.752, 10.37], [1.416, 0.61, 16.777], [9.209, 6.753, 8.623], [0.376, 6.528, 6.804], [5.028, 0.92, 8.873], [7.318, 8.911, 14.705], [9.854, 1.72, 9.287], [5.696, 10.062, 8.373], [9.309, 6.097, 7.174], [1.32, 4.409, 7.786], [4.434, 4.931, 11.906], [7.419, 10.286, 21.77], [9.202, 7.784, 19.878], [2.166, 2.55, 23.535], [5.67, 3.922, 22.06], [5.715, 3.556, 19.812], [1.93, 1.332, 19.517], [3.921, 6.505, 23.163], [2.104, 3.819, 19.861], [2.169, 3.92, 22.062], [2.3, 10.224, 18.326], [9.169, 9.172, 22.062], [5.53, 8.961, 19.922], [5.672, 5.36, 23.586], [7.726, 2.67, 19.305], [9.06, 4.899, 17.244], [7.418, 7.76, 21.578], [0.421, 6.507, 23.163], [0.416, 7.759, 21.578], [9.169, 7.801, 23.536], [7.739, 2.928, 14.59], [0.556, 7.631, 19.204], [5.671, 0.11, 23.585], [2.195, 5.049, 18.065], [2.284, 8.915, 19.936], [9.25, 3.86, 20.037], [1.577, 0.98, 14.231], [2.166, 7.8, 23.538], [3.947, 3.839, 17.912], [2.168, 9.171, 22.064], [7.421, 6.506, 23.162], [3.914, 7.759, 21.579], [7.649, 5.976, 18.23], [0.42, 1.257, 23.16], [0.419, 10.284, 21.772], [0.286, 2.574, 19.307], [4.095, 0.844, 18.534], [8.654, 0.586, 16.598], [2.539, 3.287, 15.056], [0.416, 2.508, 21.576], [6.463, 8.318, 17.317], [9.347, 3.037, 17.826], [6.908, 2.008, 16.122], [7.3, 7.626, 19.36], [9.169, 0.11, 23.586], [3.913, 2.508, 21.576], [5.675, 5.065, 18.133], [0.421, 5.036, 21.773], [2.17, 0.109, 23.586], [6.628, 1.408, 18.192], [5.667, 2.551, 23.531], [3.924, 6.413, 17.837], [3.902, 7.592, 19.499], [2.172, 5.358, 23.587], [3.92, 1.257, 23.161], [9.167, 2.551, 23.532], [3.92, 5.035, 21.772], [5.667, 7.801, 23.534], [9.17, 3.922, 22.06], [5.15, 2.698, 15.466], [7.42, 1.258, 23.159], [3.919, 10.284, 21.772], [1.691, 8.055, 17.306], [0.306, 9.751, 18.779], [5.669, 9.172, 22.061], [3.72, 2.552, 19.473], [7.415, 2.511, 21.575], [5.459, 5.348, 16.126], [5.695, 10.142, 18.226], [9.171, 5.36, 23.586], [3.914, 8.959, 17.785], [7.42, 5.037, 21.77], [1.35, 3.197, 17.452], [4.22, 4.312, 15.226], [7.663, 9.705, 18.995], [4.334, 5.07, 13.534], [3.123, 7.506, 16.201], [9.135, 5.022, 15.312], [9.142, 10.051, 17.96], [8.117, 7.047, 10.935], [2.171, 6.414, 19.625], [2.321, 7.762, 14.466], [4.766, 8.15, 15.362], [1.304, 2.126, 15.715], [5.905, 10.495, 16.147], [9.239, 1.186, 19.41], [2.697, 5.606, 15.999], [0.213, 5.797, 18.062]]}, "structure_after_r2SCAN": {"cell_angstrom": [10.5, 10.5, 29.0], "elements": "Si O O Si Si O O O O Si O O O Si O Si O Si O O O O Si O Si Si Si Si O O Si O O O Si Si Si Si O O O O Si O O O Si O O O O O O O O Si O O O O O O O O O Si O Si O Si O Si O O O Hf O O Hf O Hf Hf Hf O O Hf Hf O Hf O O O Hf O Hf O O O O O Hf Hf O O Hf O Hf O O O O O O Hf Hf O O Hf O O O O O Hf O Hf O O O Hf O Hf O O O Hf Hf O O Hf O O O O Ta O O Ta O W O O O O W O O O O", "tags": "011110101110101011011100011100110011010010000101001111111101111000100001212211212121211222211211112122212211112111122122121122222212211212112121111111111111111", "positions_angstrom": [[6.169, 8.598, 8.794], [0.35, 0.337, 12.036], [9.981, 3.079, 10.106], [9.651, 10.114, 11.236], [8.665, 4.4, 13.901], [3.147, 6.063, 7.035], [3.061, 5.376, 11.153], [7.966, 6.501, 6.292], [5.406, 8.245, 10.183], [7.251, 9.095, 13.026], [7.251, 3.964, 17.279], [3.481, 0.656, 8.455], [7.633, 5.419, 13.162], [1.668, 5.991, 7.725], [5.891, 9.812, 12.405], [1.436, 3.488, 6.426], [2.595, 9.745, 12.585], [1.771, 0.602, 12.755], [7.749, 8.847, 8.985], [9.562, 8.965, 16.748], [4.893, 1.16, 10.478], [1.564, 7.393, 11.846], [9.06, 3.06, 6.772], [9.16, 4.525, 7.416], [2.323, 1.757, 8.642], [9.667, 4.263, 11.129], [7.354, 5.862, 11.626], [1.708, 6.179, 10.762], [2.502, 4.258, 5.413], [5.231, 5.897, 5.635], [8.826, 7.863, 9.702], [8.147, 4.679, 10.786], [0.892, 1.212, 9.164], [1.892, 6.64, 9.205], [5.376, 8.364, 11.781], [6.223, 9.132, 15.716], [6.396, 6.218, 6.779], [2.577, 8.169, 12.83], [6.425, 4.864, 7.716], [9.197, 1.808, 7.805], [5.814, 6.768, 19.524], [5.918, 7.503, 7.634], [6.14, 3.351, 7.139], [2.119, 2.193, 7.09], [5.834, 2.175, 8.209], [2.958, 2.809, 9.709], [3.899, 4.96, 6.062], [4.051, 7.712, 12.363], [10.445, 3.09, 5.831], [4.702, 3.563, 6.39], [10.39, 2.959, 15.069], [2.673, 1.724, 12.043], [0.341, 5.352, 10.869], [9.72, 3.934, 12.728], [6.628, 7.619, 12.583], [3.794, 2.243, 11.004], [4.662, 3.396, 11.674], [9.015, 0.687, 10.207], [7.493, 2.953, 6.256], [5.767, 5.695, 11.226], [8.583, 9.657, 12.369], [10.007, 8.805, 10.324], [0.941, 0.901, 16.945], [9.209, 6.753, 8.623], [0.376, 6.528, 6.804], [5.028, 0.92, 8.873], [7.399, 9.047, 14.622], [9.854, 1.72, 9.287], [5.696, 10.062, 8.373], [9.309, 6.097, 7.174], [1.32, 4.409, 7.786], [4.46, 4.979, 11.842], [7.631, 10.736, 21.591], [9.371, 7.671, 19.586], [2.377, 3.0, 23.356], [5.881, 4.372, 21.881], [5.874, 3.951, 19.645], [2.104, 1.637, 19.418], [4.133, 6.955, 22.984], [2.341, 4.144, 19.695], [2.381, 4.37, 21.883], [2.358, 10.517, 18.235], [9.38, 9.622, 21.884], [5.754, 9.347, 19.758], [5.884, 5.81, 23.407], [7.938, 2.994, 19.151], [9.235, 5.236, 17.085], [7.629, 8.21, 21.399], [0.633, 6.957, 22.984], [0.628, 8.209, 21.399], [9.381, 8.251, 23.357], [7.855, 3.127, 14.494], [0.744, 7.862, 19.142], [5.883, 0.56, 23.406], [2.372, 5.339, 17.94], [2.528, 9.282, 19.801], [9.44, 4.244, 19.862], [1.604, 0.986, 14.329], [2.378, 8.25, 23.359], [4.123, 4.115, 17.693], [2.38, 9.621, 21.885], [7.633, 6.956, 22.983], [4.126, 8.209, 21.4], [7.762, 6.312, 17.939], [0.631, 1.707, 22.981], [0.631, 10.734, 21.593], [0.462, 2.89, 19.166], [4.175, 1.15, 18.281], [8.703, 1.051, 16.449], [2.646, 3.36, 15.008], [0.627, 2.958, 21.397], [6.555, 8.588, 17.216], [9.548, 3.397, 17.67], [7.02, 2.289, 16.026], [7.498, 7.938, 19.154], [9.381, 0.56, 23.407], [4.124, 2.958, 21.398], [5.86, 5.385, 17.965], [0.633, 5.486, 21.594], [2.382, 0.559, 23.408], [6.715, 1.723, 18.177], [5.878, 3.001, 23.352], [4.085, 6.716, 17.686], [4.112, 7.94, 19.336], [2.384, 5.808, 23.408], [4.131, 1.707, 22.982], [9.378, 3.001, 23.353], [4.131, 5.485, 21.594], [5.879, 8.251, 23.355], [9.381, 4.372, 21.881], [5.24, 2.907, 15.368], [7.632, 1.708, 22.98], [4.13, 10.734, 21.594], [1.822, 8.376, 17.218], [0.378, 9.888, 18.853], [5.88, 9.622, 21.883], [3.926, 2.858, 19.283], [7.626, 2.961, 21.396], [5.585, 5.602, 15.953], [5.833, 10.472, 18.072], [9.382, 5.81, 23.407], [4.026, 9.28, 17.639], [7.632, 5.487, 21.591], [1.545, 3.427, 17.337], [4.306, 4.505, 15.19], [8.024, 9.951, 18.692], [4.369, 5.171, 13.46], [3.229, 7.772, 16.102], [9.251, 5.281, 15.151], [9.47, 10.43, 17.636], [8.171, 7.104, 10.937], [2.411, 6.725, 19.51], [2.333, 7.943, 14.414], [4.83, 8.45, 15.246], [1.323, 2.328, 15.662], [6.048, 10.754, 16.015], [9.432, 1.558, 19.288], [2.808, 5.838, 15.9], [0.44, 6.07, 17.87]]}, "run_times": ["melt and quench of 2 cells with the learned potential PET-MAD, 64 runs (159 atoms): 2,509 to 5,052 s each on 4 vCPUs (AMD EPYC, Intel Xeon).", "r²SCAN relaxation, 128 runs (159 atoms): 104 to 680 s each on 16 vCPUs (AMD EPYC, Intel Xeon).", "HSE06 single point, 4 runs (159 atoms): 399 to 726 s each on 16 vCPUs (AMD EPYC)."]}